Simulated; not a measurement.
{"formula": "Sc4PdGa", "space_group": "Cm", "property": "relaxed structure and formation energy", "method": {"name": "r²SCAN", "program": "dft", "known_error": "On alloys and other crystals with few anions or none in our tests, it missed measured formation enthalpies by 0.05 eV per atom and volumes by 1.5% on average. Its competing phases and elements may have used any of our builds. Put on one zero, their energies agreed within 0.13 meV per atom in nine of ten, but about one magnetic run in fifty ended in another state."}, "notes": ["A learned potential took the relaxation's first steps, and DFT finished it. No distortion of lower symmetry was looked for, except any that an order of spins or orbitals brings, so the crystal may be unstable against one.", "The hull is built from a list of measured and predicted phases of these elements, in the same method. Most of those were relaxed by a learned potential and then loosely by DFT, which in a few left the potential's cell as it was.", "In our tests the cohesive energies of 22 transition metals missed by 0.4 eV per atom on average, and a compound carries its elements' errors in proportion.", "The states at the Fermi level are averaged over about 0.1 eV.", "A label such as Sc1 counts that element's sites, in the structure's order.", "The formation energy is relative to hcp Sc (ferromagnetic in r²SCAN, unlike the real metal; the moments lower that metal by about 40 meV per Sc atom), fcc Pd (ferromagnetic in r²SCAN, unlike the real metal; the moments lower that metal by about 10 meV per Pd atom) and α-Ga.", "Our list of phases has no other structure of this formula, so none was compared.", "r²SCAN can give a metal moments that are too large, or that the real one lacks, and can choose the wrong order."], "values": {"formation_energy_eV_per_atom": -0.526, "energy_above_hull_meV_per_atom": 77, "cohesive_energy_eV_per_atom": 4.37, "band_gap_eV": 0.0, "states_at_fermi_level_per_eV_per_atom": 0.7, "unenhanced_sommerfeld_coefficient_mJ_per_K2_per_mol_of_atoms": 1.66, "density_g_per_cm3": 4.65, "volume_Å3_per_atom": 21.16, "magnetic_order": "ferromagnetic", "kind_of_order_is_decided_in_this_method": true, "net_moment_μB_per_formula_unit": 1.63, "dimensions_of_bonding": 3, "is_polar": true, "nearest_neighbours_Å": {"Sc–Pd": 2.72, "Pd–Ga": 2.73, "Sc–Ga": 2.78}, "neighbours": {"Sc1": "3 Pd (2 at 2.81 and 1 at 3.38 Å), 2 Ga at 2.88 Å and 8 Sc at 3.31 to 3.47 Å", "Sc2": "2 Pd at 2.77 Å, 3 Ga (2 at 2.94 and 1 at 3.26 Å) and 10 Sc at 3.33 to 3.72 Å", "Sc3": "2 Pd at 2.72 Å, 1 Ga at 2.91 Å and 9 Sc at 3.09 to 3.57 Å", "Sc4": "2 Ga at 2.78 Å, 1 Pd at 2.92 Å and 9 Sc at 3.09 to 3.39 Å [distorted anticuboctahedron]", "Pd": "8 Sc (7 at 2.72 to 2.92 and 1 at 3.38 Å), 1 Ga at 2.73 Å and 2 Pd at 3.39 Å", "Ga": "1 Pd at 2.73 Å and 8 Sc at 2.78 to 3.26 Å"}, "shortest_distances_of_other_pairs_Å": {"Ga–Ga": 3.39}, "lowest_mixture_of_other_formulas": [{"formula": "Sc2Ga", "space_group": "P6_3/mmc", "share_of_atoms": 0.5, "formation_energy_eV_per_atom": -0.543, "structure_is_by_analogy": true}, {"formula": "Sc2Pd", "space_group": "Fd-3m", "share_of_atoms": 0.5, "formation_energy_eV_per_atom": -0.662, "structure_is_from": "the Materials Project"}], "energy_above_that_mixture_meV_per_atom": 77}, "structure": {"cell": {"a": 11.234, "b": 3.391, "c": 7.921, "beta": 122.67}, "sites": [["Sc", "2a", 0, 0, 0], ["Sc", "2a", 0.1805, 0, 0.7281], ["Sc", "2a", 0.4174, 0, 0.2841], ["Sc", "2a", 0.7295, 0, 0.408], ["Pd", "2a", 0.7081, 0, 0.0236], ["Ga", "2a", 0.4482, 0, 0.6734]], "relaxed_in": "r²SCAN", "before_relaxation": {"source": "a calculated one from the Alexandria database", "space_group": "Cm", "cell": {"a": 11.062, "b": 3.392, "c": 7.943, "beta": 121.93}, "sites": [["Sc", "2a", 0, 0, 0], ["Sc", "2a", 0.1824, 0, 0.7171], ["Sc", "2a", 0.4232, 0, 0.289], ["Sc", "2a", 0.7306, 0, 0.4002], ["Pd", "2a", 0.715, 0, 0.0191], ["Ga", "2a", 0.4488, 0, 0.6717]]}}, "run_times": {"relaxation_and_ground_state": ["The learned potential PET-MAD, first guess at the structure, which DFT may not use (6 atoms): 21 s on 4 vCPUs (AMD EPYC).", "r²SCAN single point, 3 runs (6 atoms): from 22 s (400 k-points, light settings) to 42 s (384 k-points, spin-polarised, light settings) on 4 vCPUs (Intel Xeon), summing to 89 s.", "r²SCAN single point, 36 runs (spin-polarised): from 10 s (6 atoms, 400 k-points, light settings) to 1.9 min (12 atoms, 192 k-points, light settings) on 16 vCPUs, summing to 22 min.", "r²SCAN relaxation, 3 runs (spin-polarised): from 18 s (6 atoms, 300 k-points, 5 steps) to 29 s (12 atoms, 150 k-points, 4 steps) on 16 vCPUs (AMD EPYC), summing to 65 s.", "r²SCAN single point with band energies (6 atoms, 810 k-points, bands at 432 k-points, spin-polarised): 25 s on 16 vCPUs (AMD EPYC).", "Together these used 6.5 vCPU-hours."]}}